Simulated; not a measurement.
{"material": "amorphous Ta₀.₉Sc₀.₁O₂.₄ on Ga₂AsP", "family": "amorphous insulators on silicon, germanium and other cubic channels", "design": {"channel": "Ga2AsP", "host": "Ta", "guest": "Sc", "share": 0.1, "nitrogen": 0}, "what": "one periodic stack of amorphous Ta₀.₉Sc₀.₁O₂.₄ and Ga₂AsP(001), with two interfaces", "formula": "Ga48Sc4Ta32As20O98P20", "method": "A stack is periodic, with two abrupt interfaces on Ga₂AsP(001), and has no native oxide, interlayer, hydrogen or fixed charge. Both of the channel's faces end in Ga. The insulator has just enough extra anions to take the electrons of the faces' cut bonds. The channel is an unstrained, ordered cell of eight atoms, and not a random alloy. The insulator was melted and quenched between the faces by the learned potential PET-MAD, with every mass set to 25 u, under restraints that keep the channel whole, its back bonds free of anions, the anions apart and the film unpolarised. Then r²SCAN relaxed it for up to about eight steps at one k-point, with the channel's inner planes held, and lined up the two sides by the potentials at their atoms. The insulator's edges are medians over 6 cells of the glass alone, which PET-MAD quenched and r²SCAN relaxed. They are from PBE0 with 1/ε∞ of exact exchange, in one snapshot of PET-MAD's zero-point and 300 K vibrations. The channel's edges are HSE06's at r²SCAN's lattice, with the valence edge raised as spin–orbit coupling raises r²SCAN's. The code is our DFT code, but for the channel's lattice and spin–orbit shift and the glass's ε∞, which are VASP's.", "check_against_measurements": {"summary": "This method failed its check, against internal photoemission from one group on 12 channels and photoemission from seven groups on silicon. Between channels, a change in the insulator's conduction edge over the channel's valence edge was 0.68 eV off (root mean square), where 0.5 was allowed and predicting no change gives 0.70. A change of insulator was 0.69 eV off for electrons, against 0.64, and 0.87 for holes, against 0.92. Without silica, both were about twice as far off as predicting no change. Against internal photoemission, the conduction edges of insulators other than silica lay 0.5 eV too low on silicon, on average, and 0.5 eV too high on germanium. Barriers for holes were 0.7 eV too high on average, and Al₂O₃'s and HfO₂'s on silicon 0.9 to 2.3 eV too high. Nine of the alloy channels weren't compared, SiGe among them. The channel's gap, which the barrier for electrons subtracts, is unchecked, as are the density, the permittivity and the bonds.", "properties": {}}, "caveats": ["The potential feels no long-range field, and it sets where the ions near the interface end up, and so the interface's dipole. Melting eight pairs again in r²SCAN moved their mean barriers by up to 0.7 eV, and the standard errors leave that out.", "A stack has a gap if r²SCAN gives it over 0.3 eV at its one k-point. The others are averaged in, and the mean is unsound if they are the majority.", "By our own rule, a cell is partly crystallised if its cations' strongest Bragg peak is over half a perfect crystal's. Glassy ones have 0.15 to 0.4 of it, and some lie between.", "The hybrid's gaps of these glasses can miss those of real films by about 2 eV either way. Silica's is 9.9 eV against a measured 8.9 (Afanas'ev and Stesmans, 2000)."], "this_stack": {"electron_barrier_ev": 0.902, "hole_barrier_ev": 2.855, "r2scan_gap_at_one_k_point_ev": 2.205}, "mean_of_all_stacks": {"electron_barrier_ev": 0.816, "hole_barrier_ev": 2.943, "percent_with_a_gap": 100.0}, "partly_crystallised": false, "strongest_bragg_peak_of_the_cations": 0.305, "mean_atom_of_the_channel_faces": {"bonds_to_insulator_anions": 2.0, "bonds_to_insulator_cations": 0.062, "bonds_along_the_face": 0.0, "share_with_under_four_bonds": 0.0}, "largest_force_left_ev_angstrom": 0.149, "quench_ps": 13.8, "structure_from_learned_potential": {"lattice_angstrom": [[11.115, 0.0, 0.0], [0.0, 11.115, 0.0], [0.0, 0.0, 32.778]], "sites_fractional": [["Ga", 0.001, 0.9964, 0.4185], ["Ga", 0.2644, 0.2747, 0.4271], ["Ga", 0.0037, 0.4908, 0.4176], ["Ga", 0.2774, 0.7793, 0.4284], ["Ga", 0.4993, 0.9848, 0.422], ["Ga", 0.7791, 0.283, 0.4245], ["Ga", 0.5025, 0.494, 0.4179], ["Ga", 0.7681, 0.779, 0.4285], ["P", 0.1296, 0.3671, 0.3798], ["As", 0.3754, 0.1278, 0.3849], ["P", 0.134, 0.8727, 0.3828], ["As", 0.3693, 0.6287, 0.3828], ["P", 0.6323, 0.3716, 0.3807], ["As", 0.8717, 0.1295, 0.3814], ["P", 0.6286, 0.8688, 0.3816], ["As", 0.8726, 0.6311, 0.3839], ["Ga", 0.0048, 0.2469, 0.3384], ["Ga", 0.2485, 0.0035, 0.3402], ["Ga", 0.0068, 0.7484, 0.3404], ["Ga", 0.2439, 0.5018, 0.3393], ["Ga", 0.5058, 0.2463, 0.34], ["Ga", 0.7426, 0.0009, 0.3395], ["Ga", 0.5045, 0.7466, 0.3397], ["Ga", 0.7478, 0.5048, 0.3396], ["P", 0.125, 0.125, 0.2967], ["As", 0.375, 0.375, 0.2967], ["P", 0.125, 0.625, 0.2967], ["As", 0.375, 0.875, 0.2967], ["P", 0.625, 0.125, 0.2967], ["As", 0.875, 0.375, 0.2967], ["P", 0.625, 0.625, 0.2967], ["As", 0.875, 0.875, 0.2967], ["Ga", 0.0044, 0.0, 0.2543], ["Ga", 0.2456, 0.25, 0.2543], ["Ga", 0.0044, 0.5, 0.2543], ["Ga", 0.2456, 0.75, 0.2543], ["Ga", 0.5044, 0.0, 0.2543], ["Ga", 0.7456, 0.25, 0.2543], ["Ga", 0.5044, 0.5, 0.2543], ["Ga", 0.7456, 0.75, 0.2543], ["P", 0.125, 0.375, 0.2119], ["As", 0.375, 0.125, 0.2119], ["P", 0.125, 0.875, 0.2119], ["As", 0.375, 0.625, 0.2119], ["P", 0.625, 0.375, 0.2119], ["As", 0.875, 0.125, 0.2119], ["P", 0.625, 0.875, 0.2119], ["As", 0.875, 0.625, 0.2119], ["Ga", 0.0044, 0.25, 0.1696], ["Ga", 0.2456, 0.0, 0.1696], ["Ga", 0.0044, 0.75, 0.1696], ["Ga", 0.2456, 0.5, 0.1696], ["Ga", 0.5044, 0.25, 0.1696], ["Ga", 0.7456, 0.0, 0.1696], ["Ga", 0.5044, 0.75, 0.1696], ["Ga", 0.7456, 0.5, 0.1696], ["P", 0.125, 0.125, 0.1272], ["As", 0.375, 0.375, 0.1272], ["P", 0.125, 0.625, 0.1272], ["As", 0.375, 0.875, 0.1272], ["P", 0.625, 0.125, 0.1272], ["As", 0.875, 0.375, 0.1272], ["P", 0.625, 0.625, 0.1272], ["As", 0.875, 0.875, 0.1272], ["Ga", 0.0048, 0.0038, 0.0851], ["Ga", 0.2415, 0.2508, 0.0825], ["Ga", 0.0063, 0.5006, 0.082], ["Ga", 0.2446, 0.7447, 0.0857], ["Ga", 0.5073, 0.0023, 0.0867], ["Ga", 0.7474, 0.2471, 0.0842], ["Ga", 0.5074, 0.5001, 0.0864], ["Ga", 0.7422, 0.7496, 0.0841], ["P", 0.1244, 0.3768, 0.0361], ["As", 0.3798, 0.1219, 0.0442], ["P", 0.1173, 0.8665, 0.0458], ["As", 0.3774, 0.6199, 0.045], ["P", 0.6203, 0.3731, 0.0427], ["As", 0.8834, 0.1321, 0.0416], ["P", 0.6193, 0.879, 0.0437], ["As", 0.8738, 0.6299, 0.04], ["Ga", 0.9839, 0.2681, 0.992], ["Ga", 0.259, 0.9733, 0.0091], ["Ga", 0.9725, 0.7869, 0.9988], ["Ga", 0.2693, 0.4911, 0.9974], ["Ga", 0.4731, 0.2746, 0.0022], ["Ga", 0.7631, 0.9873, 0.0053], ["Ga", 0.4738, 0.774, 0.005], ["Ga", 0.7578, 0.4824, 0.0035], ["O", 0.6042, 0.9753, 0.8995], ["O", 0.1838, 0.1997, 0.6344], ["O", 0.3523, 0.9434, 0.7526], ["O", 0.9799, 0.6675, 0.6178], ["O", 0.5886, 0.9467, 0.7506], ["O", 0.4917, 0.725, 0.5189], ["O", 0.0449, 0.9573, 0.5091], ["O", 0.7545, 0.4917, 0.8663], ["O", 0.7495, 0.2799, 0.9108], ["O", 0.0431, 0.7396, 0.9491], ["Ta", 0.149, 0.1038, 0.927], ["O", 0.7962, 0.0135, 0.5123], ["O", 0.6886, 0.0894, 0.9696], ["O", 0.3238, 0.837, 0.5681], ["Ta", 0.7699, 0.6409, 0.7251], ["O", 0.2668, 0.4863, 0.5134], ["Ta", 0.4106, 0.5936, 0.7593], ["O", 0.5136, 0.5138, 0.728], ["Ta", 0.4137, 0.313, 0.9092], ["O", 0.2619, 0.8971, 0.6784], ["O", 0.6129, 0.6758, 0.8688], ["O", 0.3733, 0.7371, 0.9013], ["Sc", 0.576, 0.4032, 0.6768], ["O", 0.3929, 0.8873, 0.452], ["O", 0.9259, 0.5825, 0.7511], ["Ta", 0.4455, 0.1163, 0.5509], ["O", 0.7027, 0.6382, 0.7821], ["Ta", 0.8057, 0.4345, 0.9174], ["O", 0.8634, 0.8884, 0.9791], ["O", 0.771, 0.5199, 0.519], ["O", 0.8018, 0.0693, 0.8909], ["O", 0.8962, 0.8906, 0.4443], ["Ta", 0.2694, 0.3572, 0.8068], ["O", 0.4797, 0.5326, 0.8138], ["O", 0.1522, 0.6467, 0.561], ["O", 0.2131, 0.4528, 0.6179], ["O", 0.606, 0.5955, 0.4429], ["O", 0.8996, 0.9278, 0.6468], ["O", 0.1506, 0.7076, 0.7701], ["O", 0.9962, 0.7162, 0.5021], ["O", 0.4163, 0.3239, 0.6571], ["Ta", 0.3027, 0.9164, 0.6206], ["Ta", 0.2974, 0.3125, 0.6196], ["O", 0.2919, 0.4759, 0.7644], ["O", 0.1234, 0.0624, 0.8664], ["Ta", 0.5084, 0.6443, 0.9116], ["O", 0.8294, 0.2893, 0.5515], ["O", 0.9337, 0.4203, 0.6177], ["Sc", 0.6276, 0.6198, 0.4995], ["O", 0.9531, 0.5328, 0.9104], ["Ta", 0.0443, 0.5972, 0.7903], ["O", 0.8466, 0.7987, 0.8927], ["O", 0.1082, 0.5588, 0.4518], ["O", 0.8107, 0.827, 0.75], ["O", 0.3386, 0.8483, 0.9799], ["Ta", 0.6437, 0.5502, 0.8245], ["O", 0.7521, 0.7639, 0.4848], ["O", 0.3638, 0.3735, 0.9722], ["O", 0.0147, 0.4684, 0.5293], ["O", 0.4223, 0.2819, 0.7901], ["O", 0.623, 0.7261, 0.7032], ["O", 0.6833, 0.3292, 0.6349], ["Ta", 0.5644, 0.7059, 0.6503], ["Ta", 0.4777, 0.9059, 0.7925], ["Ta", 0.6497, 0.1355, 0.9176], ["Ta", 0.9046, 0.8551, 0.5057], ["Sc", 0.0654, 0.5259, 0.5934], ["O", 0.3123, 0.3672, 0.8609], ["O", 0.5183, 0.553, 0.6434], ["Sc", 0.0593, 0.1054, 0.6059], ["O", 0.4761, 0.2083, 0.5018], ["O", 0.331, 0.7053, 0.7229], ["O", 0.237, 0.2479, 0.4824], ["O", 0.5211, 0.23, 0.9507], ["O", 0.022, 0.2086, 0.9401], ["Ta", 0.9038, 0.897, 0.7045], ["O", 0.8983, 0.3905, 0.4494], ["O", 0.0889, 0.1038, 0.4486], ["O", 0.2442, 0.6132, 0.9602], ["O", 0.4754, 0.4792, 0.9083], ["O", 0.1746, 0.0912, 0.9833], ["Ta", 0.7492, 0.9255, 0.8701], ["Ta", 0.2119, 0.0473, 0.8191], ["Ta", 0.5874, 0.2701, 0.7763], ["O", 0.6283, 0.906, 0.8245], ["O", 0.1957, 0.2057, 0.7976], ["O", 0.1431, 0.9487, 0.6086], ["Ta", 0.2268, 0.764, 0.9334], ["O", 0.2504, 0.7467, 0.4854], ["O", 0.3723, 0.9981, 0.8301], ["O", 0.0774, 0.174, 0.5489], ["O", 0.0602, 0.873, 0.7154], ["O", 0.8427, 0.0406, 0.7303], ["O", 0.6996, 0.5203, 0.9497], ["Ta", 0.827, 0.299, 0.61], ["O", 0.7458, 0.2556, 0.4801], ["O", 0.7017, 0.7288, 0.6166], ["O", 0.6745, 0.3953, 0.7993], ["O", 0.6104, 0.1425, 0.5603], ["O", 0.1463, 0.9402, 0.7845], ["O", 0.1453, 0.7191, 0.8823], ["O", 0.1138, 0.4511, 0.8092], ["O", 0.8689, 0.838, 0.5639], ["Ta", 0.1451, 0.6146, 0.506], ["O", 0.4417, 0.8095, 0.6361], ["Ta", 0.3873, 0.8472, 0.5152], ["O", 0.3842, 0.0587, 0.6047], ["Ta", 0.2302, 0.8429, 0.7323], ["O", 0.2949, 0.0336, 0.5216], ["O", 0.1797, 0.9288, 0.9282], ["Ta", 0.3881, 0.3713, 0.5053], ["O", 0.5109, 0.9702, 0.5246], ["O", 0.9032, 0.1619, 0.6275], ["O", 0.8729, 0.3858, 0.9751], ["O", 0.5524, 0.7079, 0.9611], ["O", 0.2853, 0.1961, 0.9155], ["Ta", 0.7451, 0.9792, 0.7746], ["Ta", 0.8657, 0.781, 0.6174], ["O", 0.735, 0.5063, 0.6983], ["Ta", 0.9813, 0.6904, 0.8941], ["O", 0.6143, 0.0555, 0.454], ["Ta", 0.1461, 0.1016, 0.5039], ["O", 0.8435, 0.9565, 0.8214], ["O", 0.5249, 0.2271, 0.8788], ["O", 0.5186, 0.4639, 0.5135], ["O", 0.6752, 0.134, 0.7922], ["O", 0.6004, 0.2752, 0.7221], ["O", 0.3924, 0.3864, 0.4449], ["O", 0.361, 0.2794, 0.5639], ["Ta", 0.8722, 0.3996, 0.5098], ["O", 0.4458, 0.7467, 0.7922], ["Ta", 0.6714, 0.1138, 0.5031], ["O", 0.9632, 0.6606, 0.8353], ["O", 0.856, 0.7353, 0.6831]]}, "structure_after_r2scan": {"lattice_angstrom": [[11.115, 0.0, 0.0], [0.0, 11.115, 0.0], [0.0, 0.0, 32.778]], "sites_fractional": [["Ga", 0.9992, 0.9964, 0.4181], ["Ga", 0.263, 0.2749, 0.4269], ["Ga", 0.0027, 0.4905, 0.4176], ["Ga", 0.2742, 0.7791, 0.4274], ["Ga", 0.4974, 0.9856, 0.4208], ["Ga", 0.7765, 0.2817, 0.4238], ["Ga", 0.5018, 0.4936, 0.4175], ["Ga", 0.7658, 0.7772, 0.4276], ["P", 0.1286, 0.3676, 0.3796], ["As", 0.3735, 0.1285, 0.3845], ["P", 0.1324, 0.873, 0.3821], ["As", 0.3679, 0.6284, 0.3827], ["P", 0.6311, 0.3711, 0.3801], ["As", 0.8699, 0.1291, 0.3811], ["P", 0.6269, 0.8684, 0.3811], ["As", 0.8718, 0.6303, 0.3837], ["Ga", 0.0042, 0.2463, 0.3383], ["Ga", 0.2477, 0.0034, 0.3398], ["Ga", 0.0061, 0.7478, 0.3402], ["Ga", 0.2434, 0.5016, 0.3391], ["Ga", 0.5051, 0.2458, 0.3396], ["Ga", 0.7418, 0.0002, 0.3393], ["Ga", 0.5034, 0.7458, 0.3394], ["Ga", 0.7471, 0.5043, 0.3394], ["P", 0.125, 0.125, 0.2967], ["As", 0.375, 0.375, 0.2967], ["P", 0.125, 0.625, 0.2967], ["As", 0.375, 0.875, 0.2967], ["P", 0.625, 0.125, 0.2967], ["As", 0.875, 0.375, 0.2967], ["P", 0.625, 0.625, 0.2967], ["As", 0.875, 0.875, 0.2967], ["Ga", 0.0044, 0.0, 0.2543], ["Ga", 0.2456, 0.25, 0.2543], ["Ga", 0.0044, 0.5, 0.2543], ["Ga", 0.2456, 0.75, 0.2543], ["Ga", 0.5044, 0.0, 0.2543], ["Ga", 0.7456, 0.25, 0.2543], ["Ga", 0.5044, 0.5, 0.2543], ["Ga", 0.7456, 0.75, 0.2543], ["P", 0.125, 0.375, 0.2119], ["As", 0.375, 0.125, 0.2119], ["P", 0.125, 0.875, 0.2119], ["As", 0.375, 0.625, 0.2119], ["P", 0.625, 0.375, 0.2119], ["As", 0.875, 0.125, 0.2119], ["P", 0.625, 0.875, 0.2119], ["As", 0.875, 0.625, 0.2119], ["Ga", 0.0044, 0.25, 0.1696], ["Ga", 0.2456, 0.0, 0.1696], ["Ga", 0.0044, 0.75, 0.1696], ["Ga", 0.2456, 0.5, 0.1696], ["Ga", 0.5044, 0.25, 0.1696], ["Ga", 0.7456, 0.0, 0.1696], ["Ga", 0.5044, 0.75, 0.1696], ["Ga", 0.7456, 0.5, 0.1696], ["P", 0.125, 0.125, 0.1272], ["As", 0.375, 0.375, 0.1272], ["P", 0.125, 0.625, 0.1272], ["As", 0.375, 0.875, 0.1272], ["P", 0.625, 0.125, 0.1272], ["As", 0.875, 0.375, 0.1272], ["P", 0.625, 0.625, 0.1272], ["As", 0.875, 0.875, 0.1272], ["Ga", 0.004, 0.0043, 0.0847], ["Ga", 0.2416, 0.2499, 0.0824], ["Ga", 0.0064, 0.5003, 0.0821], ["Ga", 0.2442, 0.7444, 0.0855], ["Ga", 0.5081, 0.0017, 0.0866], ["Ga", 0.7468, 0.2468, 0.0841], ["Ga", 0.5073, 0.5003, 0.0862], ["Ga", 0.7427, 0.7484, 0.0841], ["P", 0.1237, 0.3756, 0.0358], ["As", 0.3807, 0.1216, 0.0438], ["P", 0.1171, 0.8667, 0.045], ["As", 0.3771, 0.6196, 0.0444], ["P", 0.6195, 0.372, 0.0423], ["As", 0.881, 0.1314, 0.0405], ["P", 0.619, 0.8769, 0.0432], ["As", 0.8741, 0.629, 0.0398], ["Ga", 0.9825, 0.268, 0.9915], ["Ga", 0.2593, 0.9743, 0.0083], ["Ga", 0.9709, 0.7864, 0.9984], ["Ga", 0.2685, 0.4899, 0.9971], ["Ga", 0.4727, 0.2738, 0.0013], ["Ga", 0.7608, 0.9858, 0.0041], ["Ga", 0.4725, 0.7737, 0.004], ["Ga", 0.7576, 0.4818, 0.0033], ["O", 0.6013, 0.9781, 0.895], ["O", 0.1766, 0.1944, 0.6327], ["O", 0.3536, 0.9397, 0.7488], ["O", 0.9656, 0.6628, 0.6149], ["O", 0.5869, 0.9554, 0.748], ["O", 0.4923, 0.7284, 0.5166], ["O", 0.039, 0.9599, 0.5077], ["O", 0.7433, 0.4899, 0.8665], ["O", 0.7477, 0.2785, 0.911], ["O", 0.0392, 0.7343, 0.9486], ["Ta", 0.1462, 0.103, 0.9266], ["O", 0.7903, 0.0121, 0.5104], ["O", 0.6814, 0.0831, 0.9677], ["O", 0.3243, 0.8376, 0.5664], ["Ta", 0.7656, 0.6402, 0.7245], ["O", 0.2635, 0.4876, 0.5126], ["Ta", 0.4041, 0.5922, 0.7577], ["O", 0.5042, 0.5087, 0.7268], ["Ta", 0.4098, 0.3137, 0.9089], ["O", 0.2528, 0.8972, 0.6764], ["O", 0.6065, 0.6796, 0.8673], ["O", 0.3672, 0.7395, 0.9001], ["Sc", 0.5685, 0.3991, 0.6762], ["O", 0.3899, 0.8876, 0.4503], ["O", 0.9236, 0.587, 0.7493], ["Ta", 0.4409, 0.1171, 0.5498], ["O", 0.6992, 0.6373, 0.7812], ["Ta", 0.803, 0.434, 0.9173], ["O", 0.8626, 0.8877, 0.978], ["O", 0.7701, 0.5177, 0.5171], ["O", 0.8002, 0.0697, 0.8896], ["O", 0.8945, 0.8886, 0.4432], ["Ta", 0.2636, 0.3559, 0.8063], ["O", 0.4737, 0.5344, 0.8125], ["O", 0.1481, 0.6441, 0.5611], ["O", 0.2037, 0.4462, 0.6154], ["O", 0.606, 0.5946, 0.4423], ["O", 0.8996, 0.9255, 0.6452], ["O", 0.1552, 0.7037, 0.77], ["O", 0.9939, 0.7171, 0.5021], ["O", 0.4065, 0.3237, 0.6567], ["Ta", 0.2992, 0.9161, 0.6186], ["Ta", 0.29, 0.3082, 0.6185], ["O", 0.2862, 0.4739, 0.7634], ["O", 0.1265, 0.0551, 0.866], ["Ta", 0.5022, 0.6466, 0.9103], ["O", 0.8197, 0.2878, 0.5507], ["O", 0.9237, 0.4179, 0.617], ["Sc", 0.6277, 0.6193, 0.4988], ["O", 0.9492, 0.531, 0.9079], ["Ta", 0.0424, 0.5969, 0.7888], ["O", 0.8454, 0.8003, 0.8905], ["O", 0.1066, 0.5625, 0.4511], ["O", 0.8036, 0.829, 0.7485], ["O", 0.3363, 0.8472, 0.979], ["Ta", 0.6376, 0.5516, 0.8241], ["O", 0.7501, 0.7631, 0.4839], ["O", 0.3622, 0.3717, 0.9711], ["O", 0.0116, 0.4663, 0.5281], ["O", 0.4183, 0.2825, 0.7898], ["O", 0.6162, 0.7238, 0.7031], ["O", 0.6741, 0.3248, 0.634], ["Ta", 0.5568, 0.704, 0.6502], ["Ta", 0.4787, 0.9069, 0.7895], ["Ta", 0.6464, 0.1351, 0.9161], ["Ta", 0.9006, 0.8552, 0.5045], ["Sc", 0.0561, 0.5214, 0.5913], ["O", 0.3066, 0.3676, 0.8602], ["O", 0.5174, 0.55, 0.6421], ["Sc", 0.0521, 0.1011, 0.6044], ["O", 0.4731, 0.2098, 0.5012], ["O", 0.3275, 0.7024, 0.7198], ["O", 0.2342, 0.2494, 0.4821], ["O", 0.5194, 0.2304, 0.9495], ["O", 0.0193, 0.2069, 0.9396], ["Ta", 0.9008, 0.8955, 0.7032], ["O", 0.897, 0.3886, 0.4485], ["O", 0.087, 0.1055, 0.4476], ["O", 0.2427, 0.6125, 0.9599], ["O", 0.4696, 0.4813, 0.907], ["O", 0.1782, 0.0947, 0.9825], ["Ta", 0.7496, 0.927, 0.8676], ["Ta", 0.2109, 0.0454, 0.818], ["Ta", 0.583, 0.2708, 0.7758], ["O", 0.6313, 0.9024, 0.8207], ["O", 0.192, 0.204, 0.7967], ["O", 0.1407, 0.9466, 0.6051], ["Ta", 0.2229, 0.7631, 0.9338], ["O", 0.2485, 0.748, 0.485], ["O", 0.3733, 0.9995, 0.8265], ["O", 0.0724, 0.1759, 0.5479], ["O", 0.0554, 0.8651, 0.7151], ["O", 0.8443, 0.0412, 0.7286], ["O", 0.6985, 0.52, 0.9499], ["Ta", 0.8183, 0.2964, 0.6089], ["O", 0.7432, 0.2551, 0.4792], ["O", 0.6914, 0.7333, 0.6159], ["O", 0.6688, 0.3976, 0.7979], ["O", 0.606, 0.139, 0.5595], ["O", 0.1481, 0.9391, 0.7823], ["O", 0.1422, 0.7196, 0.882], ["O", 0.1082, 0.4499, 0.8081], ["O", 0.8617, 0.8385, 0.5626], ["Ta", 0.1425, 0.6165, 0.5057], ["O", 0.4331, 0.8071, 0.6364], ["Ta", 0.3866, 0.8486, 0.5132], ["O", 0.3809, 0.0597, 0.6039], ["Ta", 0.2287, 0.8408, 0.7304], ["O", 0.2911, 0.0348, 0.5207], ["O", 0.1708, 0.927, 0.9298], ["Ta", 0.3852, 0.3733, 0.5049], ["O", 0.5084, 0.9744, 0.5208], ["O", 0.8962, 0.1598, 0.6256], ["O", 0.873, 0.3868, 0.9747], ["O", 0.5493, 0.7079, 0.9595], ["O", 0.2825, 0.1955, 0.9141], ["Ta", 0.7439, 0.9834, 0.7728], ["Ta", 0.8568, 0.7808, 0.6159], ["O", 0.7282, 0.5054, 0.6984], ["Ta", 0.9787, 0.6901, 0.893], ["O", 0.6123, 0.0603, 0.4517], ["Ta", 0.1424, 0.1034, 0.503], ["O", 0.8439, 0.9638, 0.8194], ["O", 0.5216, 0.2297, 0.8778], ["O", 0.515, 0.4665, 0.5128], ["O", 0.6729, 0.1365, 0.792], ["O", 0.597, 0.2734, 0.7216], ["O", 0.3912, 0.3864, 0.4447], ["O", 0.3574, 0.2795, 0.5631], ["Ta", 0.8691, 0.3954, 0.5087], ["O", 0.4487, 0.7469, 0.7882], ["Ta", 0.6657, 0.113, 0.5019], ["O", 0.9632, 0.6605, 0.8337], ["O", 0.8481, 0.7356, 0.6815]]}, "definitions": "The barrier for holes is the channel's valence edge less the insulator's, and that for electrons is the insulator's conduction edge less the channel's. By our own rule, the glass's valence edge passes over one filled level for every 20 anions, which in oxides usually puts it 0.2 to 0.7 eV under the highest, and with nitrogen can put it further. Its conduction edge passes over up to as many empty levels that are spread over fewer than ten atoms.", "run_times": ["r²SCAN and HSE06 on the channel's crystal in our DFT code (8 atoms): 49 s on 16 vCPUs (AMD EPYC).", "melt, quench and vibrations of the glass with PET-MAD, 6 runs (102 atoms): 1,667 to 2,326 s each on 4 vCPUs (AMD EPYC).", "r²SCAN relaxation of the glass in our DFT code, 6 runs (102 atoms): 134 to 610 s each on 16 vCPUs (AMD EPYC, Intel Xeon).", "levels of the glass in our DFT code, once with HSE06 and twice with dielectric-dependent PBE0, 6 runs (102 atoms): 219 to 523 s each on 16 vCPUs (AMD EPYC, Intel Xeon).", "melt and quench of the insulator on the channel with PET-MAD, 10 runs (222 atoms): 832 to 2,370 s each on 16 vCPUs (AMD EPYC).", "r²SCAN relaxation of the stack in our DFT code, 10 runs (222 atoms): 191 to 592 s each on 16 vCPUs (AMD EPYC, Intel Xeon)."]}